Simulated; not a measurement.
{"formula": "Ca2RhPd", "space_group": "P4/mmm", "property": "orbital make-up of the electronic states", "method": {"name": "r²SCAN, with Löwdin's projections of the states", "program": "our DFT code", "known_error": "In our tests on 61 crystals, our DFT code and VASP agreed within 0.05 eV on a centre and 1 point on a share nine times in ten, but another choice of orbitals often changes a share by 10 to 60% of itself, and typically moves a centre by 0.1 eV, or by 0.3 for an early metal's d and 0.7 for a metal's p."}, "notes": ["Our DFT code projects the states on free atoms' orbitals, made orthogonal by Löwdin's method, and our own script averages over energy, so counts and shares are approximate.", "A shell's centre is the mean energy of the middle 80% of its filled states, over all its element's atoms, and its marks are the means around their 10% and 90% points. Its count includes its share of the bonds, so a formally empty shell has one too.", "Energies are from the Fermi level, and states are counted down to −12 eV. A shell may have gaps between its marks, so its centre is a mean and needn't be a level. Weight in a distant band can pull a mark far out, and the centre too.", "Densities of states are of both spins, and are converged to about 5%, except beside narrow peaks and in dips. Those at the Fermi level are averaged over about 0.1 eV, so beside a steep edge they take in its tail.", "The rest of the states lies in shells that aren't named, such as most elements' outer s, or in no orbital, as between the atoms. Most metals' empty p shells aren't projected on, so their neighbours' counts and shares take in part of that weight.", "The empty d shell of Ca is projected on for the shares, and not for the counts.", "The d shell of Ca is wide enough to take in part of the neighbours' states, so its weight at the Fermi level can be too high."], "structure": {"cell": {"a": 3.474, "c": 6.765}, "sites": [["Ca", "2g", 0, 0, 0.2429], ["Rh", "1c", 0.5, 0.5, 0], ["Pd", "1d", 0.5, 0.5, 0.5]], "relaxed_in": "r²SCAN", "starting_structure": "a calculated one from the Alexandria database"}, "values": {"filled_shells": {"Rh 4d": {"electrons_per_atom": 9.0, "centre_eV": -1.54, "lower_mark_eV": -2.5, "upper_mark_eV": -0.9}, "Pd 4d": {"electrons_per_atom": 9.7, "centre_eV": -2.68, "lower_mark_eV": -3.2, "upper_mark_eV": -1.8}}, "states_at_the_fermi_level_per_eV_per_atom": 0.36, "mean_states_per_eV_per_atom_in_ranges_from_the_fermi_level": {"−1.5 to 0 eV": 1.09, "−0.3 to 0 eV": 0.37, "0 to 0.3 eV": 0.35, "0 to 1.5 eV": 0.4}, "shares_at_the_fermi_level_percent": {"Ca 3d": 28, "Rh 4d": 26, "Pd 4d": 8, "the rest": 38}, "states_at_the_fermi_level_per_eV_per_atom_of_its_element": {"Ca 3d": 0.2, "Rh 4d": 0.38, "Pd 4d": 0.11}}, "ground_state": {"method": "r²SCAN", "program": "our DFT code", "energy_above_hull_meV_per_atom": 77, "magnetic_order": "none"}, "notes_on_the_results": {"notes": ["Within 1.5 eV of the Fermi level the density of states, per eV and atom and averaged over about 0.1 eV, is highest (2.30) at −1.25 eV. It stays above half of that from −1.83 to −0.93 eV, which reaches beyond those 1.5 eV. Within 1.5 eV of the Fermi level it is lowest (0.32) at +0.35 eV."]}, "run_times": {"this_property": ["Our DFT code, r²SCAN single point with density of states, 2 runs (4 atoms, 600 k-points, 3,610-point k-mesh for the density of states): 21 s each on 4 vCPUs (Intel Xeon).", "Of these, the runs added for the analysis of the shells (methods run: r²SCAN) used 84 vCPU-seconds.", "Of these, the runs added for the analysis of the Fermi level (methods run: r²SCAN) used 84 vCPU-seconds.", "A calculation may also rest on runs that weren't added for it."]}}